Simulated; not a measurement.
{"formula": "La3CuSnSe7", "space_group": "P6_3", "property": "band gap's change with temperature", "method": {"name": "the non-adiabatic theory of Allen, Heine and Cardona, with r²SCAN's electrons and harmonic phonons from displaced atoms in a supercell, and a learned potential's thermal expansion", "program": "VASP 6.6.1, with our DFT code for the Born charges, the electronic permittivity and the expansion's effect on the gap; UPET 0.3.1 for the learned potentials; phonopy 4.13.0 to test the phonons; and our own scripts for the force constants, the longest polar waves, Fröhlich's estimate and the expansion", "known_error": "In our tests on tetrahedral group IV, III–V and II–VI semiconductors, 12 slopes near 300 K were typically 12% off measurement, mostly too gentle, and 15 zero-point shifts 40% off (most against the values in Miglio et al., arXiv:2011.12765), mostly too large in size, but other crystals may err far more: in LiH the method missed nearly all of the gap's measured fall from 0 to 300 K."}, "notes": ["Each shift, and each change of the cell, is from the static crystal, whose atoms are at rest. A band edge's shift is positive upward in energy. The edges' wave vectors are the ground state's, and a real or warm crystal may order its valleys otherwise. Excitons, spin–orbit coupling and the phonons' anharmonicity are left out.", "The thermal expansion is by the quasi-harmonic approximation to first order, in the learned potential PET-MAD, on a structure that the potential relaxed and DFT didn't. Its strains are put on the cell that is given, and DFT gives their effect on the gap.", "Such potentials' expansions are typically 10 to 20% off measurement, and sometimes far more, and they often err on which axis expands more.", "The phonons were calculated in one supercell, of 48 atoms and with one wave vector for its electrons, and interpolated to a mesh of 8×8×12, with a correction for longer polar waves.", "A broadening of the levels by 20 meV leaves the polar phonons' part of the slope unsure by about 20%, and usually too steep.", "The interpolation has the atoms' dipoles but not their quadrupoles, which overstates the piezoelectric coupling to sound, and can steepen the gap's fall by a few hundredths of a meV/K.", "r²SCAN puts the empty f bands of La too low, so its conduction edge may have more f character than the real one, and shift differently.", "The vibrations are calculated without rVV10, in the cell that was relaxed with it.", "Fröhlich's binding, αħω, is what the field of the polar phonons alone would give a carrier at its band edge, and is only for comparison. Its mass is the square of the mean of √m over directions and over the edge's bands, a polar phonon's energy from the edge.", "A band edge's k is in the reciprocal vectors of the cell that is given.", "The gap at 300 K is the ground state's gap without spin–orbit coupling plus the shift, so it has that gap's error.", "The remaining notes are on the crystal's structure and ground state.", "r²SCAN+rVV10 puts Cu's and Ag's filled d levels too high, so such a compound's gap is typically 0.6 to 1.1 eV too narrow, and can close."], "values": {"slope_at_300_K_meV_per_K": -0.7, "zero_point_shift_meV": -109, "shift_at_300_K_meV": -259, "change_from_0_to_300_K_meV": -150, "band_gap_at_300_K_in_r²SCAN+rVV10_eV": 1.32, "by_vibrations_at_a_fixed_lattice": {"slope_at_300_K_meV_per_K": -0.7, "zero_point_shift_meV": -112, "shift_at_300_K_meV": -262}, "by_thermal_expansion": {"slope_at_300_K_meV_per_K": 0.01, "zero_point_shift_meV": 3, "shift_at_300_K_meV": 4}, "valence_edge_at_a_fixed_lattice": {"at": "a point near k = (0, 0, 0.14)", "slope_at_300_K_meV_per_K": 0.25, "zero_point_shift_meV": 45, "shift_at_300_K_meV": 97}, "conduction_edge_at_a_fixed_lattice": {"at": "a point near k = (0, 0, 0.33)", "slope_at_300_K_meV_per_K": -0.46, "zero_point_shift_meV": -67, "shift_at_300_K_meV": -165}, "frohlich_coupling": {"hole": 1.7, "electron": 1.4}, "frohlich_binding_meV": {"hole": 36, "electron": 30}, "frohlich_mass_m_e": {"hole": 1.0, "electron": 0.74}, "mean_electronic_permittivity": 8.1, "mean_static_permittivity": 16.8, "mean_polar_phonon_meV": 21, "mean_phonon_meV": 16, "rms_displacement_along_one_axis_pm": {"Cu": {"0 K": 5.2, "300 K": 12.4}, "Se": {"0 K": 4.3, "300 K": 9.8}, "Sn": {"0 K": 3.8, "300 K": 9.8}, "La": {"0 K": 3.8, "300 K": 9.5}}, "volume_change_in_a_learned_potential_percent": {"0 K": 0.29, "300 K": 1.02}, "axes_change_at_300_K_in_a_learned_potential_percent": {"a": 0.32, "c": 0.39}}, "structure": {"cell": {"a": 10.719, "c": 6.313}, "sites": [["La", "6c", 0.1372, 0.3561, 0], ["Cu", "2a", 0, 0, 0.4624], ["Sn", "2b", "1/3", "2/3", 0.5805], ["Se", "2b", "1/3", "2/3", 0.1865], ["Se", "6c", 0.0858, 0.5702, 0.7452], ["Se", "6c", 0.099, 0.2532, 0.475]], "relaxed_in": "r²SCAN+rVV10", "starting_structure": "a calculated one from the Materials Project"}, "ground_state": {"method": "r²SCAN+rVV10", "program": "our DFT code", "energy_above_hull_meV_per_atom": 0, "band_gap_eV": 1.58, "band_gap_with_spin_orbit_eV": 1.5, "magnetic_order": "none"}, "notes_on_the_results": {"notes": ["A second learned potential, PET-OMat, gives its own expansion, likewise of a structure that it relaxed, which moves the gap by +4 meV at 0 K and +3 meV at 300 K, with a slope of 0.000 meV/K.", "Halving that mesh moves the shifts at 0 and 300 K by 17 and 3 meV, and the slope by 0.10 meV/K.", "In VASP's runs for the vibrations, the gap between the wave vectors of the ground state's edges is 1.60 eV before any shift.", "The real gap of some compounds of Cu or divalent Sn widens with warming. If this is such a crystal, even the slope's sign may be wrong. After our tests, and with our DFT code, this method gave PbTe +0.03 meV/K in all and −0.08 at a fixed lattice, against a measured +0.3 to +0.5 (quoted in arXiv:1809.02643)."]}, "run_times": {"this_property": ["Our DFT code, r²SCAN single point (24 atoms, 45 k-points): 37 s on 4 vCPUs (AMD EPYC).", "Our DFT code, r²SCAN DFPT permittivity and Born charges with their ground state (24 atoms, 45 k-points, further k-points of its own for the field's response): 12 min on 4 vCPUs (Intel Xeon Platinum 8259CL).", "The learned potential PET-MAD, relaxation, and quasi-harmonic phonons in supercells (24-atom unit cell): 4.5 min on 4 vCPUs (AMD EPYC).", "Our DFT code, r²SCAN+rVV10 single point, 7 runs (24 atoms, 96 k-points): 11 to 25 s each on 16 vCPUs (AMD EPYC), summing to 2.2 min.", "Our DFT code, r²SCAN+rVV10 single point with band energies, 7 runs (24 atoms, 36 k-points, bands at 35 k-points): 32 to 47 s each on 16 vCPUs (AMD EPYC), summing to 4.2 min.", "Our DFT code, r²SCAN+rVV10 single point with band energies (24 atoms, 36 k-points, bands at 1 k-point): 41 s on 4 vCPUs (Intel Xeon).", "The learned potential PET-OMat, relaxation, and quasi-harmonic phonons in supercells (24-atom unit cell): 4.1 min on 4 vCPUs (Intel Xeon)."]}}